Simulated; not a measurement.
{"series": "Responses to fields and strains: Al0.67Sc0.33N with 2 X on cation sites and 2 Si on cation sites, in a cell of 48 formula units, stress-free", "what_changes": "the element X", "about": "These values are gathered from the members' own records, and the series may have further members that aren't given here. A pair of members is compared in the methods that have both. The methods disagree on it if two put it in opposite orders, each by more than any stated margin, and it's otherwise too close to tell if one is within that margin. Signs are counted likewise. A percentage is null where the mean size is within the margin. Agreement between methods doesn't show that they're right.", "quantities": [{"quantity": "the wurtzite phase's static permittivity along c", "methods_and_checks": ["DFT, for one domain at 0 K, from structures that the learned potential PET-MAD proposed. Each functional has its own relaxations. Against measurements, the static permittivity of stress-free cells in r²SCAN+rVV10 had errors of −35 to +15% (9 values) in AlN and its alloys."], "members": [{"member": "Mg", "r²SCAN+rVV10": 12.87, "r²SCAN": 12.83, "PBEsol": 13.84, "LDA": 13.71, "HSE06": 12.69}, {"member": "Ca", "r²SCAN+rVV10": 12.88, "r²SCAN": 12.89, "PBEsol": 13.8, "LDA": 13.6, "HSE06": 12.7}, {"member": "Zn", "r²SCAN+rVV10": 13.22, "r²SCAN": 13.18, "PBEsol": 14.25, "LDA": 14.1, "HSE06": 13.01}], "agreement": {"margin": 0.05, "all methods": {"on_each_member's_sign": {"agree": 3, "disagree": 0}, "on_each_pair's_order": {"agree": 2, "disagree": 1}}, "r²SCAN against r²SCAN+rVV10": {"on_each_member's_sign": {"agree": 3, "disagree": 0}, "on_each_pair's_order": {"agree": 2, "disagree": 0, "too_close_to_tell": 1}, "mean_difference": -0.0233, "mean_absolute_difference_as_percent_of_the_mean_size": 0.2, "mean_absolute_difference_in_changes_between_members_as_percent_of_their_mean_size": 14.3}, "PBEsol against r²SCAN+rVV10": {"on_each_member's_sign": {"agree": 3, "disagree": 0}, "on_each_pair's_order": {"agree": 2, "disagree": 0, "too_close_to_tell": 1}, "mean_difference": 0.973, "mean_absolute_difference_as_percent_of_the_mean_size": 7.5, "mean_absolute_difference_in_changes_between_members_as_percent_of_their_mean_size": 31.4}, "LDA against r²SCAN+rVV10": {"on_each_member's_sign": {"agree": 3, "disagree": 0}, "on_each_pair's_order": {"agree": 2, "disagree": 0, "too_close_to_tell": 1}, "mean_difference": 0.813, "mean_absolute_difference_as_percent_of_the_mean_size": 6.3, "mean_absolute_difference_in_changes_between_members_as_percent_of_their_mean_size": 45.7}, "HSE06 against r²SCAN+rVV10": {"on_each_member's_sign": {"agree": 3, "disagree": 0}, "on_each_pair's_order": {"agree": 2, "disagree": 0, "too_close_to_tell": 1}, "mean_difference": -0.19, "mean_absolute_difference_as_percent_of_the_mean_size": 1.5, "mean_absolute_difference_in_changes_between_members_as_percent_of_their_mean_size": 8.6}}}, {"quantity": "the wurtzite phase's e33, in C/m²", "methods_and_checks": ["DFT, for one domain at 0 K, from structures that the learned potential PET-MAD proposed. Each functional has its own relaxations. Against measurements, the constants e of stress-free cells in r²SCAN+rVV10 had errors of −13 to +24% (14 values) in AlN and its alloys."], "members": [{"member": "Mg", "r²SCAN+rVV10": 2.47, "r²SCAN": 2.36, "PBEsol": 2.62, "LDA": 2.81, "HSE06": 2.46}, {"member": "Ca", "r²SCAN+rVV10": 2.37, "r²SCAN": 2.29, "PBEsol": 2.49, "LDA": 2.63, "HSE06": 2.36}, {"member": "Zn", "r²SCAN+rVV10": 2.48, "r²SCAN": 2.37, "PBEsol": 2.64, "LDA": 2.82, "HSE06": 2.47}], "agreement": {"margin": 0.015, "all methods": {"on_each_member's_sign": {"agree": 3, "disagree": 0}, "on_each_pair's_order": {"agree": 2, "disagree": 0, "too_close_to_tell": 1}}, "r²SCAN against r²SCAN+rVV10": {"on_each_member's_sign": {"agree": 3, "disagree": 0}, "on_each_pair's_order": {"agree": 2, "disagree": 0, "too_close_to_tell": 1}, "mean_difference": -0.1, "mean_absolute_difference_as_percent_of_the_mean_size": 4.1, "mean_absolute_difference_in_changes_between_members_as_percent_of_their_mean_size": 27.3}, "PBEsol against r²SCAN+rVV10": {"on_each_member's_sign": {"agree": 3, "disagree": 0}, "on_each_pair's_order": {"agree": 2, "disagree": 0, "too_close_to_tell": 1}, "mean_difference": 0.143, "mean_absolute_difference_as_percent_of_the_mean_size": 5.9, "mean_absolute_difference_in_changes_between_members_as_percent_of_their_mean_size": 36.4}, "LDA against r²SCAN+rVV10": {"on_each_member's_sign": {"agree": 3, "disagree": 0}, "on_each_pair's_order": {"agree": 2, "disagree": 0, "too_close_to_tell": 1}, "mean_difference": 0.313, "mean_absolute_difference_as_percent_of_the_mean_size": 12.8, "mean_absolute_difference_in_changes_between_members_as_percent_of_their_mean_size": 72.7}, "HSE06 against r²SCAN+rVV10": {"on_each_member's_sign": {"agree": 3, "disagree": 0}, "on_each_pair's_order": {"agree": 2, "disagree": 0, "too_close_to_tell": 1}, "mean_difference": -0.01, "mean_absolute_difference_as_percent_of_the_mean_size": 0.4, "mean_absolute_difference_in_changes_between_members_as_percent_of_their_mean_size": 0.0}}}, {"quantity": "the wurtzite phase's d33 with its plane clamped, in pm/V", "methods_and_checks": ["DFT, for one domain at 0 K, from structures that the learned potential PET-MAD proposed. Each functional has its own relaxations. Against measurements, the constants d of stress-free cells in r²SCAN+rVV10 had errors of −22 to +28% (9 values) in AlN and its alloys."], "members": [{"member": "Mg", "r²SCAN+rVV10": 12.09, "r²SCAN": 11.28, "PBEsol": 14.46, "LDA": 15.43, "HSE06": 12.02}, {"member": "Ca", "r²SCAN+rVV10": 11.46, "r²SCAN": 10.93, "PBEsol": 13.32, "LDA": 13.88, "HSE06": 11.42}, {"member": "Zn", "r²SCAN+rVV10": 11.88, "r²SCAN": 11.09, "PBEsol": 14.17, "LDA": 15.0, "HSE06": 11.83}], "agreement": {"margin": 0.05, "all methods": {"on_each_member's_sign": {"agree": 3, "disagree": 0}, "on_each_pair's_order": {"agree": 3, "disagree": 0}}, "r²SCAN against r²SCAN+rVV10": {"on_each_member's_sign": {"agree": 3, "disagree": 0}, "on_each_pair's_order": {"agree": 3, "disagree": 0}, "mean_difference": -0.71, "mean_absolute_difference_as_percent_of_the_mean_size": 6.0, "mean_absolute_difference_in_changes_between_members_as_percent_of_their_mean_size": 44.4}, "PBEsol against r²SCAN+rVV10": {"on_each_member's_sign": {"agree": 3, "disagree": 0}, "on_each_pair's_order": {"agree": 3, "disagree": 0}, "mean_difference": 2.17, "mean_absolute_difference_as_percent_of_the_mean_size": 18.4, "mean_absolute_difference_in_changes_between_members_as_percent_of_their_mean_size": 81.0}, "LDA against r²SCAN+rVV10": {"on_each_member's_sign": {"agree": 3, "disagree": 0}, "on_each_pair's_order": {"agree": 3, "disagree": 0}, "mean_difference": 2.96, "mean_absolute_difference_as_percent_of_the_mean_size": 25.1, "mean_absolute_difference_in_changes_between_members_as_percent_of_their_mean_size": 146.0}, "HSE06 against r²SCAN+rVV10": {"on_each_member's_sign": {"agree": 3, "disagree": 0}, "on_each_pair's_order": {"agree": 3, "disagree": 0}, "mean_difference": -0.0533, "mean_absolute_difference_as_percent_of_the_mean_size": 0.5, "mean_absolute_difference_in_changes_between_members_as_percent_of_their_mean_size": 4.8}}}, {"quantity": "the wurtzite phase's thickness coupling kt², in %", "methods_and_checks": ["DFT, for one domain at 0 K, from structures that the learned potential PET-MAD proposed. Each functional has its own relaxations. Against measurements, the coupling of stress-free cells in r²SCAN+rVV10 had errors of −4 to +94% (7 values) in AlN and its alloys."], "members": [{"member": "Mg", "r²SCAN+rVV10": 20.8, "r²SCAN": 19.0, "PBEsol": 23.6, "LDA": 26.3, "HSE06": 20.8}, {"member": "Ca", "r²SCAN+rVV10": 19.2, "r²SCAN": 18.0, "PBEsol": 21.3, "LDA": 23.3, "HSE06": 19.4}, {"member": "Zn", "r²SCAN+rVV10": 20.1, "r²SCAN": 18.4, "PBEsol": 22.9, "LDA": 25.3, "HSE06": 20.2}], "agreement": {"margin": 0.15, "all methods": {"on_each_member's_sign": {"agree": 3, "disagree": 0}, "on_each_pair's_order": {"agree": 3, "disagree": 0}}, "r²SCAN against r²SCAN+rVV10": {"on_each_member's_sign": {"agree": 3, "disagree": 0}, "on_each_pair's_order": {"agree": 3, "disagree": 0}, "mean_difference": -1.57, "mean_absolute_difference_as_percent_of_the_mean_size": 7.8, "mean_absolute_difference_in_changes_between_members_as_percent_of_their_mean_size": 37.5}, "PBEsol against r²SCAN+rVV10": {"on_each_member's_sign": {"agree": 3, "disagree": 0}, "on_each_pair's_order": {"agree": 3, "disagree": 0}, "mean_difference": 2.57, "mean_absolute_difference_as_percent_of_the_mean_size": 12.8, "mean_absolute_difference_in_changes_between_members_as_percent_of_their_mean_size": 43.7}, "LDA against r²SCAN+rVV10": {"on_each_member's_sign": {"agree": 3, "disagree": 0}, "on_each_pair's_order": {"agree": 3, "disagree": 0}, "mean_difference": 4.93, "mean_absolute_difference_as_percent_of_the_mean_size": 24.6, "mean_absolute_difference_in_changes_between_members_as_percent_of_their_mean_size": 87.5}, "HSE06 against r²SCAN+rVV10": {"on_each_member's_sign": {"agree": 3, "disagree": 0}, "on_each_pair's_order": {"agree": 3, "disagree": 0}, "mean_difference": 0.1, "mean_absolute_difference_as_percent_of_the_mean_size": 0.5, "mean_absolute_difference_in_changes_between_members_as_percent_of_their_mean_size": 12.5}}}, {"quantity": "the wurtzite phase's C33, in GPa", "methods_and_checks": ["DFT, for one domain at 0 K, from structures that the learned potential PET-MAD proposed. Each functional has its own relaxations. Against measurements, the stiffness of stress-free cells in r²SCAN+rVV10 had errors of −16 to +14% (19 values) in AlN and its alloys."], "members": [{"member": "Mg", "r²SCAN+rVV10": 204.0, "r²SCAN": 209.0, "PBEsol": 181.0, "LDA": 182.0, "HSE06": 205.0}, {"member": "Ca", "r²SCAN+rVV10": 207.0, "r²SCAN": 209.0, "PBEsol": 187.0, "LDA": 190.0, "HSE06": 207.0}, {"member": "Zn", "r²SCAN+rVV10": 209.0, "r²SCAN": 213.0, "PBEsol": 186.0, "LDA": 188.0, "HSE06": 209.0}], "agreement": {"margin": 1.5, "all methods": {"on_each_member's_sign": {"agree": 3, "disagree": 0}, "on_each_pair's_order": {"agree": 1, "disagree": 1, "too_close_to_tell": 1}}, "r²SCAN against r²SCAN+rVV10": {"on_each_member's_sign": {"agree": 3, "disagree": 0}, "on_each_pair's_order": {"agree": 2, "disagree": 0, "too_close_to_tell": 1}, "mean_difference": 3.67, "mean_absolute_difference_as_percent_of_the_mean_size": 1.8, "mean_absolute_difference_in_changes_between_members_as_percent_of_their_mean_size": 60.0}, "PBEsol against r²SCAN+rVV10": {"on_each_member's_sign": {"agree": 3, "disagree": 0}, "on_each_pair's_order": {"agree": 2, "disagree": 0, "too_close_to_tell": 1}, "mean_difference": -22.0, "mean_absolute_difference_as_percent_of_the_mean_size": 10.6, "mean_absolute_difference_in_changes_between_members_as_percent_of_their_mean_size": 60.0}, "LDA against r²SCAN+rVV10": {"on_each_member's_sign": {"agree": 3, "disagree": 0}, "on_each_pair's_order": {"agree": 2, "disagree": 1}, "mean_difference": -20.0, "mean_absolute_difference_as_percent_of_the_mean_size": 9.7, "mean_absolute_difference_in_changes_between_members_as_percent_of_their_mean_size": 100.0}, "HSE06 against r²SCAN+rVV10": {"on_each_member's_sign": {"agree": 3, "disagree": 0}, "on_each_pair's_order": {"agree": 3, "disagree": 0}, "mean_difference": 0.333, "mean_absolute_difference_as_percent_of_the_mean_size": 0.2, "mean_absolute_difference_in_changes_between_members_as_percent_of_their_mean_size": 20.0}}}]}